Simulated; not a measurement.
{"formula": "Ga4AsP3", "space_group": "P-43m", "property": "lattice thermal conductivity", "of": {"temperature_K": 600}, "method": {"name": "the phonons' Boltzmann equation with three-phonon, four-phonon and isotope scattering, and wave-like tunnelling between branches, on forces from r²SCAN", "program": "The DFT code, phono3py 4.13 and FourPhonon 1.3, with our own scripts for the force constants", "known_error": "In our test of r²SCAN near 300 K on 44 crystals that are bonded in three dimensions, it lay typically 13% above single crystals' measured values and 50% above polycrystals', and one in ten was off by a factor of 2."}, "notes": ["The conductivity is the ordered model's. Scattering by disorder is left out, so the disordered alloy's may be several times lower, above all where it mixes unlike masses.", "The conductivity is a mean over directions, for the perfect lattice as it is at 0 K, whether or not that survives to this temperature.", "The force constants were fitted to the forces in 78 randomly displaced supercells, with Born charges found by perturbation theory with r²SCAN.", "The strongest bonds set the cubic forces' share, which says little of a loosely held atom.", "The carriers' medians are weighted by the heat that each mode carries, and that of the free path needn't be the product of the other two. These medians follow whichever modes still carry the heat, so more scattering can raise them.", "Branches are counted from the lowest at each wavevector.", "The phonons' mesh has 1,331 wavevectors, and a listed mode's share of the heat is that of all its equivalent wavevectors together. The modes nearest Γ also stand for the longer waves that the mesh misses, so their shares, and those of the lowest frequencies, depend on the mesh. The four-phonon rates are sampled at random, so the lifetime and share of a mode that is scattered mostly that way can be far off.", "Tunnelling between branches is in the conductivity, and is left out of the shares of the heat and of the medians. Tunnelling isn't calculated again for any figure in grains, with one isotope or without four-phonon scattering.", "The grains' walls are taken to scatter every phonon.", "Wavevectors q are in the reciprocal axes of the conventional cell.", "The remaining notes are on the crystal's structure and ground state.", "The gap in r²SCAN is typically 20 to 30% too narrow, by our tests."], "structure": {"cell": {"a": 5.505}, "sites": [["Ga", "4e", 0.2542, 0.2542, 0.2542], ["As", "1a", 0, 0, 0], ["P", "3c", 0, 0.5, 0.5]], "relaxed_in": "r²SCAN", "starting_structure": "an ordered model of a disordered alloy, made by putting other elements into a structure from the Materials Project or the Crystallography Open Database and relaxing it with the learned potential PET-OMat"}, "values": {"conductivity_W_per_m_K": 22, "isotopically_pure_conductivity_W_per_m_K": 22, "conductivity_in_100_nm_grains_W_per_m_K": 9.1, "lattice_thermal_diffusivity_mm2_per_s": 11, "isochoric_heat_capacity_MJ_per_m3_K": 1.93, "heat_carriers": {"median_free_path_nm": 160, "median_speed_km_per_s": 3.0, "median_lifetime_ps": 51, "percent_of_heat_capacity_that_carries_half_the_heat": 0.95}, "frequency_below_which_heat_is_carried_cm-1": {"50%": 60, "90%": 116}, "percent_of_heat_by_frequency_cm-1": {"0 to 40": 24, "40 to 60": 25, "60 to 80": 24, "80 to 100": 12, "100 to 120": 6, "120 to 140": 2, "140 to 160": 2, "160 to 180": 2, "over 180": 4}, "percent_of_heat_by_branch": {"1": 34, "2": 23, "3": 25, "4": 2, "5": 2, "6": 3, "7 to 24": 12}, "modes_that_carry_the_most_heat": [{"branch": 1, "at": "q = (1/11, 1/11, 0)", "equivalent_wavevectors": 12, "frequency_cm-1": 22, "speed_km_per_s": 2.8, "lifetime_ps": 520, "percent_of_heat": 6.6}, {"branch": 3, "at": "q = (1/11, 1/11, 0)", "equivalent_wavevectors": 12, "frequency_cm-1": 46, "speed_km_per_s": 5.7, "lifetime_ps": 100, "percent_of_heat": 5.5}, {"branch": 3, "at": "q = (2/11, 1/11, 0)", "equivalent_wavevectors": 24, "frequency_cm-1": 70, "speed_km_per_s": 5.3, "lifetime_ps": 60, "percent_of_heat": 4.2}, {"branch": 3, "at": "q = (1/11, 0, 0)", "equivalent_wavevectors": 6, "frequency_cm-1": 30, "speed_km_per_s": 5.5, "lifetime_ps": 140, "percent_of_heat": 4.1}, {"branch": 1, "at": "q = (2/11, 1/11, 0)", "equivalent_wavevectors": 24, "frequency_cm-1": 38, "speed_km_per_s": 3.3, "lifetime_ps": 110, "percent_of_heat": 3.1}, {"branch": 1, "at": "q = (1/11, 0, 0)", "equivalent_wavevectors": 6, "frequency_cm-1": 21, "speed_km_per_s": 3.7, "lifetime_ps": 240, "percent_of_heat": 3.1}, {"branch": 2, "at": "q = (1/11, 0, 0)", "equivalent_wavevectors": 6, "frequency_cm-1": 21, "speed_km_per_s": 3.7, "lifetime_ps": 240, "percent_of_heat": 3.1}, {"branch": 1, "at": "q = (2/11, 1/11, 1/11)", "equivalent_wavevectors": 24, "frequency_cm-1": 42, "speed_km_per_s": 3.1, "lifetime_ps": 120, "percent_of_heat": 2.9}], "heat_capacity_weighted_anharmonic_linewidth_percent_of_frequency": 1.2, "cubic_forces_at_classical_thermal_displacements_percent_of_harmonic": 22, "four_phonon_percent_of_heat_carrying_phonons_scattering": 17, "tunnelling_percent_of_conductivity": 1}, "ground_state": {"method": "r²SCAN", "program": "dft", "energy_above_hull_meV_per_atom": 6, "magnetic_order": "none"}, "notes_on_the_results": {"notes": ["The conductivity would be 22% higher without four-phonon scattering, and 1% lower in the relaxation-time approximation.", "Our own correction for the longest sound waves, which phono3py's mesh samples poorly, gives 11% of the conductivity.", "A separate calculation of its harmonic spectrum, by frozen waves, found no imaginary mode at its own wavevectors."]}, "run_times": {"this_property": ["Drawing of randomly displaced supercells: 1 s on 4 vCPUs (AMD EPYC).", "r²SCAN single point, 48 runs: from 7 s (40 atoms, 9 k-points) to 18 s (40 atoms, 18 k-points) on 16 vCPUs, summing to 8.7 min.", "r²SCAN single point, 34 runs: from 14 s (24 atoms, 9 k-points) to 29 s (32 atoms, 12 k-points) on 4 vCPUs (AMD EPYC), summing to 12 min.", "r²SCAN DFPT permittivity and Born charges with their ground state (8 atoms, 5×5×5 k-mesh, 7×7×7 k-mesh for the density and further k-points of its own for the field's response): 62 s on 4 vCPUs (AMD EPYC).", "phono3py and FourPhonon, phonon Boltzmann transport with three-phonon scattering and randomly sampled four-phonon processes, after a fit of force constants to given forces (8 atoms, 1,331 three-phonon q-points): 55 s on 16 vCPUs (AMD EPYC).", "Together these used 3.4 vCPU-hours."]}}